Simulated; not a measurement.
{"formula": "TiW2B2", "space_group": "P4/mbm", "property": "electric field gradients and quadrupole couplings", "method": {"name": "r²SCAN", "program": "dft", "known_error": "In our tests on 74 crystals, 83 quadrupole couplings of various elements lay typically 10% from the measured ones, and within 25% four times in five, though small ones can be far off."}, "notes": ["The gradients are for atoms at rest. Vzz is the tensor's principal value of largest size. A coupling is the size of eQVzz/h, for the isotope's tabulated quadrupole moment Q (Stone, IAEA, INDC(NDS)-0833, 2021).", "Spin–orbit coupling is left out, which can move the gradients at and beside W. In our tests it moved some heavy elements' by next to nothing, and Bi's in Bi₂Se₃ by over half.", "We haven't compared a gradient at W with measurement, so the known error doesn't cover it."], "caution": "Some of these results are doubtful; see the notes after them.", "values": {"sites": {"Ti": {"Vzz_1e21_V_per_m2": -2.19, "asymmetry": 0.0, "isotope": "49Ti", "quadrupole_coupling_size_MHz": 13.1, "highest_NQR_line_MHz": 2.8}, "W": {"Vzz_1e21_V_per_m2": -6.07, "asymmetry": 0.04}, "B": {"Vzz_1e21_V_per_m2": 0.19, "asymmetry": 0.74, "Vzz_axis": "at right angles to c (towards a neighbouring B)", "isotope": "11B", "quadrupole_coupling_size_MHz": 0.185, "highest_NQR_line_MHz": 0.101}}}, "structure": {"cell": {"a": 5.971, "c": 3.155}, "sites": [["Ti", "2a", 0, 0, 0], ["W", "4h", 0.176, 0.676, 0.5], ["B", "4g", 0.3879, 0.8879, 0]], "relaxed_in": "r²SCAN", "starting_structure": "a calculated one from the Alexandria database"}, "ground_state": {"method": "r²SCAN", "program": "dft", "energy_above_hull_meV_per_atom": 67, "magnetic_order": "none"}, "notes_on_the_results": {"notes": ["By Löwdin's projections, B's p orbital along the axis of Vzz holds 0.87 electrons, and the two across it 0.94 each on average. These counts move charge from anions to cations, so they compare only between sites with like neighbours, and to about 0.03 electron. In our tests an imbalance of under 0.2 electron followed the gradient poorly.", "At Ti and W, a coarser mesh of k-points may change the gradient by up to a quarter, or by 0.04 × 10²¹ V/m² where it is small."]}, "run_times": {"this_property": ["r²SCAN single point with electric field gradients (10 atoms, 3,400 k-points): 7 s on 16 vCPUs (AMD EPYC).", "r²SCAN single point with electric field gradients (10 atoms, 1,620 k-points): 25 s on 4 vCPUs (Intel Xeon).", "r²SCAN single point (10 atoms, 784 k-points): 18 s on 4 vCPUs (Intel Xeon).", "Together these used 4.7 vCPU-minutes."]}}